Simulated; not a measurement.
{"formula": "CaGeO3", "space_group": "Pnma", "property": "point defect", "of": {"defect": "Ca vacancy"}, "method": {"name": "r²SCAN supercell at one k-point, searched from several starting structures in PBEsol, corrected for its size, and set against HSE06's band edges", "program": "VASP 6.6.1, with our DFT code for the band edges and the permittivity, and pydefect 0.10.1 for the correction", "known_error": "This sort of defect wasn't checked systematically, but donors' levels deeper than 0.1 eV were 0.4 eV from measured ones on average, and anion vacancies' 0.6 eV, and localised holes were up to 0.8 eV too deep; formation energies were 0.5 eV off for Schottky and Frenkel pairs, nearly all in halides, and a like calculation of neutral oxygen vacancies was 0.8 eV off."}, "notes": ["Charges from +2 to −2 were calculated, in a supercell of 80 atoms whose images lie 10.5 Å apart. There, at one mean-value k-point, away from Γ, VASP relaxed 46 defect structures with PBEsol, and then, with r²SCAN, the best at each charge that the defect held. A relaxation stops, often at its first step in the second functional, once it is predicted to gain under 4 meV more in the first or 8 meV in the second, and that gain is counted. One that runs out of steps may have up to 50 meV left. The size correction (after Kumagai and Oba) uses a static permittivity of 17.1 to 19.0 by axis.", "At a charge of 0 or above, the vacancy's holes can bond the anions around it in many ways. So further starting structures brought those anions together, or moved one towards the empty site. The most promising new structures, if any, were also relaxed in r²SCAN, and count where it finds them clearly lower. A still lower one isn't ruled out.", "The remaining notes are on the crystal's structure and ground state.", "A real form can lie above another if it is made at high pressure or temperature. DFT can also misrank two forms, as r²SCAN puts rutile above anatase, and hcp Co above bcc.", "The gap in r²SCAN is typically 20 to 30% too narrow, by our tests."], "caution": "Some of these results are doubtful; see the notes after them.", "values": {"host_band_gap_eV": 3.88, "stable_charges": [2, -1, -2], "transition_levels": [{"charges": "+2/-1", "above_valence_band_eV": 0.94, "below_conduction_band_eV": 2.94}, {"charges": "-1/-2", "above_valence_band_eV": 1.32, "below_conduction_band_eV": 2.56, "kind": "hole localised at the defect"}], "formation_energy_with_fermi_level_at_valence_band_top_eV": {"+2": 2.37, "+1": 3.92, "0": 4.93, "-1": 5.19, "-2": 6.52}, "formation_energy_with_fermi_level_in_mid_gap_eV": 2.63, "growth_for_these_energies": {"favours_the_defect": "most", "chemical_potentials_from_elements_at_0_K_eV": {"Ca": -5.89}, "in_equilibrium_with": ["the phases into which the crystal would decompose, in its place", "O₂ gas at 1000 K and 1 bar", "solid CaGe₂O₅ from the Materials Project", "solid Ca₂GeO₄ from the Materials Project"]}, "opposite_growth": {"chemical_potentials_from_elements_at_0_K_eV": {"Ca": -4.17}, "in_equilibrium_with": ["the phases into which the crystal would decompose, in its place", "elemental Ge", "solid CaGe₂O₅ from the Materials Project", "solid Ca₂GeO₄ from the Materials Project"], "adds_to_formation_energy_eV": 1.72}, "unpaired_electrons": {"+2": 0, "-1": 1, "-2": 0}, "capture_of_a_carrier": {"charge_before": -1, "captures": "electron", "zero_phonon_line_eV": 2.56, "relaxation_energy_eV": 1.08, "mean_phonon_energy_meV": 60, "huang_rhys_factor": 18.0, "classical_barrier_to_nonradiative_capture_eV": 0.51, "emission_peak_if_radiative_eV": 1.48, "emission_width_at_300_K_eV": 0.66}}, "structure": {"cell": {"a": 5.285, "b": 7.449, "c": 5.261}, "sites": [["Ca", "4c", 0.035, 0.25, 0.493], ["Ge", "4a", 0, 0, 0], ["O", "4c", 0.4882, 0.25, 0.5676], ["O", "8d", 0.2145, 0.5351, 0.7136]], "relaxed_in": "r²SCAN", "starting_structure": "a calculated one from the Materials Project"}, "ground_state": {"method": "r²SCAN", "program": "our DFT code", "energy_above_hull_meV_per_atom": 65, "magnetic_order": "none"}, "notes_on_the_results": {"notes": ["Aligned by the mean electrostatic potential, HSE06's valence-band top lies 0.83 eV below r²SCAN's, and its conduction-band bottom 0.21 eV above r²SCAN's, whose gap is 2.85 eV with the supercell's settings. Unless it is said below, a deep level stays put while those edges move, so its depth changes by that edge's shift.", "The level (+2/−1) takes more than one electron at once (negative U), and there the charge +1 lies 0.61 eV higher and 0 lies 0.68 eV higher. At the level (−1/−2) the hole is localised on a single O (one with 2 Ca and 2 Ge neighbours). Its energy is taken from the orbital that it empties, in the distorted cell with that orbital filled, since r²SCAN would spread it out, and moves with the valence-band top from r²SCAN to HSE06.", "At a charge of −2, its 8 nearest O (at first 2.32 to 2.60 Å away) move about 0.1 Å outwards. At a charge of +2, one O atom nearby moves 2.8 Å, into the empty site, and then has 2 O at 1.45 Å. At a charge of −1 the defect has the localised hole. 74% of its orbital is on one O. The O's 2 bonds to Ge, of 1.86 Å, lengthen by 0.12 Å, and its 2 bonds to Ca, of 2.49 to 2.56 Å, lengthen by 0.05 Å.", "At a charge of 0 it or the atoms near it can rearrange, but the best such structure that was found misses being stable by 0.68 eV where it comes nearest: one O atom nearby moves 1.2 Å, and then has 1 O at 1.52 Å.", "These energies put the crystal 56 meV per atom above its competing phases of other formulas, so it is taken as level with them, which narrows the chemical potentials' range or fixes them.", "At a charge of −1 the defect can capture an electron from the conduction-band bottom, which frees 2.56 eV. The atoms then move, by 1.9 amu^½ Å in mass-weighted distance, and give 1.08 eV to phonons, so the emission peaks at 1.48 eV. Of that relaxation, 0.35 eV is the correction for the cell's size, mostly for the ions' polarisation beyond it. The motion and its forces are only those within the cell. By the forces that set off that motion, the phonons' mean energy is 60 meV, and so the Huang–Rhys factor is 18. That makes the band 0.60 eV wide at half its height in the cold, and 0.66 eV at 300 K. The two states' parabolas cross 0.51 eV up, which is the classical barrier to capture without light. Any error in HSE06's gap passes into these energies. Stiff modes rule the phonons' mean energy, so the Huang–Rhys factor is a lower bound. In our tests in GaN, this method's emission peaks were 0.15 to 0.9 eV too low.", "By this method a hole also traps itself in the perfect crystal, by 0.39 eV, so no more than the rest of its depth binds it to the defect.", "O₂ is taken as no richer than at 1000 K and 1 bar, and all else is at 0 K. With the Fermi level less than 0.63 eV below the conduction-band bottom its energy is below zero, so it would form until it had pushed the Fermi level back. No growth is in equilibrium with so unstable a crystal. Its own atoms' chemical potentials are on average 0.06 eV higher than those that are used, and one element's may be many times that, which would shift the formation energies, but not the levels.", "Only the nearest neighbours are listed, so longer bonds may be left out. HSE06 often makes so wide a gap too narrow, by a few tenths of an eV or, in the widest, by over 2 eV, so levels may lie further from one edge or both than is given, and one just inside the true gap may be missed. The edges' error also passes into the formation energies of charged states, and of those with a shallow or localised carrier.", "The remaining notes are on the crystal's structure and ground state.", "The crystal lies 65 meV per atom above another structure of this formula, one from the Materials Project in space group I4_1/a."]}, "run_times": {"this_property": ["Our DFT code, r²SCAN single point (20 atoms, 54 k-points): 9 s on 4 vCPUs (AMD EPYC).", "Our DFT code, HSE06 single point (20 atoms, 54 k-points): 46 s on 16 vCPUs (AMD EPYC).", "Our DFT code, r²SCAN single point with band energies (20 atoms, 96 k-points, bands at 4 k-points): 15 s on 4 vCPUs (AMD EPYC).", "Our DFT code, r²SCAN DFPT Γ-point phonons, permittivity and Born charges with their ground state (20 atoms, 72 k-points, further k-points of its own for the field's response): 61 s on 16 vCPUs (AMD EPYC).", "pydefect, finite-size charge corrections, 45 runs: 2 to 3 s each on 4 vCPUs, summing to 92 s.", "Its runs, timed or not, include those on the perfect crystal, and any on an element, but not those behind its hull of competing phases."]}}